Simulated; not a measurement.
{"molecule": "MoMe", "what": "How methylmolybdenum ionises, takes up an electron and breaks into ions, in the gas", "formula": "CH3Mo", "ligands": {"Me": "methyl"}, "about": "Each species is calculated as one molecule in vacuum, in its lowest form found. Molecules are chosen to fill series, and some have never been made.", "series": ["The ions of MMe, in the gas", "The ions of MoX, in the gas", "The ions of MoOₙMe, in the gas", "The ions of Mo(NtBu)ₙMe, in the gas", "The ions of MoCpₙMe, in the gas", "The ions of MoMeₙ, in the gas", "The ions of MoMeFₙ, in the gas", "The ions of MoMeClₙ, in the gas", "The ions of MoMe(CO)ₙ, in the gas", "Ions by the loss of Me from MMe, in the gas", "Ions by the loss of X from MoX, in the gas", "Ions by the loss of Me from MoOₙMe, in the gas", "Ions by the loss of Me from Mo(NtBu)ₙMe, in the gas", "Ions by the loss of Me from MoCpₙMe, in the gas", "Ions by the loss of Me from MoMeₙ, in the gas", "Ions by the loss of Me from MoMeFₙ, in the gas", "Ions by the loss of Me from MoMeClₙ, in the gas", "Ions by the loss of Me from MoMe(CO)ₙ, in the gas"], "method": {"program": "PySCF 2.15.1, with density fitting. Our own code converges most of its orbitals, by direct minimisation, moves the atoms, and does some of its sums in a faster order.", "structures": "Relaxed in ωB97X-D3(BJ) and def2-TZVP (def2-SVP on C and H past 12 atoms), with core potentials beyond Kr, and with diffuse s and p functions for an anion. Differences of its forces gave the harmonic vibrations. Hirshfeld's charges and spins rest on spherical, spin-restricted Hartree–Fock atoms in their ground configurations, with fractional fillings.", "search": "A neutral's shapes, conformers and spins were searched with the learned potential OrbMol-v2, and then with DFT. Each ion was relaxed in its likely spins, first in def2-SVP, from the neutral's structure, from forms that the potential proposed and, with up to 8 atoms, from stretched and bent ones. It's the lowest form that any start reached, even if its bonds changed. Other isomers weren't searched for, and may lie lower.", "energies": "Differences of single points on those structures, with all electrons and scalar relativity (X2C), in x2c-TZVPPall with diffuse s, p and d functions (on H, x2c-TZVPall with a diffuse s). Each electronic state is the lowest found in ωB97X-D3(BJ), and the other methods start from it. Open shells are unrestricted, and so is a singlet where that was found to lower it. The main method is ωB97M-V, whose VV10 term is added after convergence, and B2GP-PLYP is a double hybrid. Each species has the spin that is lowest in ωB97M-V, unless all three other functionals put another lower. PBE0, and r²SCAN more so, tend to spread a hole or an extra electron too widely, which makes such ions too stable. An anion counts only if it holds its electron, in ωB97M-V and at its own structure, since the energy of one that doesn't depends on the basis.", "CCSD(T)": "On BHandHLYP's determinant of the same state, in x2c-QZVPPall with diffuse s to f functions (on H, x2c-TZVPPall with diffuse s and p). The empty orbitals are cut to the natural ones with fillings over about 10⁻⁴, and MP2 adds the rest. The valence is correlated, with the outer core of groups 1 to 12 and the filled d shell of groups 13 and 14. It isn't extrapolated to a complete basis.", "shared_terms": "Every method's value includes the same spin–orbit shift, from two-component X2C with Boettger's screening, in a split-valence basis, with 30% exact and 70% non-collinear Slater exchange, whose spin part is scaled where a transition metal's spin would otherwise change. In tests that scaling itself lowered a state by up to 0.14 eV (2% of an ionisation energy), and which states had it isn't recorded. The shift can also miss much of a degenerate level's lowering, which matters most in small radicals of heavy metals. Adiabatic values and thresholds are for 0 K, with the same unscaled zero-point energies. Vertical ones have none. An affinity is positive where the anion lies below the neutral.", "neutrals_whose_search_was_refined_in_PBE0-D3(BJ)_in_dft": ["CH3"]}, "checks_against_measurements": ["On 24 measured vertical ionisation energies of transition metals' compounds (d⁰ and d¹⁰ halides and oxides, metallocenes and two carbonyls), ωB97M-V is off by a mean of 0.22 eV (2.3%), which passes the limit of 5% that was set beforehand, as do its trends. It had no case like this one, so this counts as unchecked.", "On 23 measured adiabatic ionisation energies of transition metals' compounds (small oxides, carbonyls, Cp compounds and three monofluorides), ωB97M-V is off by a mean of 0.22 eV (2.9%), which passes the limit of 5% that was set beforehand, as do its trends. It had no case like this one, so this counts as unchecked.", "On 36 measured adiabatic electron affinities of transition metals' compounds (mostly oxides and carbonyls, with only two halides), ωB97M-V is off by a mean of 0.20 eV (9.8%), which passes the limit of 12% that was set beforehand, as do its trends. It had no case like this one, so this counts as unchecked.", "On 14 measured vertical detachment energies (two thirds of them of metal halides' closed-shell anions), ωB97M-V is off by a mean of 0.13 eV (2.7%), but that is too few to judge. It gave no value for 1 more. Its mean signed error is -2.0%, and its largest is 0.22 eV. Its differences between related molecules are 17% off, and 5 of the 5 that are clearly not zero have the right sign. The other methods' mean errors are PBE0-D3(BJ) 11.1% on 14, r²SCAN-D4 15.0% on 14, B2GP-PLYP-D3(BJ) 5.4% on 14, CCSD(T) 1.2% on 14.", "On 16 measured thresholds of dissociative ionisation (of halomethanes, three hydrides and three carbonyls), ωB97M-V is off by a mean of 0.25 eV (2.1%), which passes the limit of 3% that was set beforehand, as do its trends. It had no case like this one, so this counts as unchecked.", "Vertical affinities and the other thresholds have no check of their own."], "check_of_the_search": "120 of these molecules, of up to 25 atoms, were drawn at random and calculated again from other starts, with twice the search. Of 63 main-group ones, 59 kept their ionisation energies and adiabatic affinity within 0.05 eV (about 0.5% of an ionisation energy), and in 1 a value changed by over 0.2 eV or only one search found the ion. Of 57 with a transition metal, 54 kept their ionisation energies and adiabatic affinity within 0.05 eV (about 0.5% of an ionisation energy), and in none a value changed by over 0.2 eV or only one search found the ion.", "check_in_a_second_code": "Psi4 1.11 repeated ωB97M-V's single points for 56 small molecules drawn at random, from its own first guess and with no search for the electronic state. Of 99 adiabatic ionisation energies and affinities, 88 agree within 0.02 eV (about 0.2% of an ionisation energy, or 1% of an affinity), and 9 differ by over 0.1 eV. In 8 of those Psi4's total energies are the higher, as they would be if it stopped in a higher state. The median difference is 0.3 meV. ", "doubts": ["Some of these results are doubtful; see the notes after them."], "ionisation": {"vertical_ionisation_energy": {"eV": {"ωB97M-V": 7.18, "PBE0-D3(BJ)": 7.38, "r²SCAN-D4": 7.58, "B2GP-PLYP-D3(BJ)": 7.28, "CCSD(T)": 7.38}, "agreement": "They agree on its sign, and span 0.40 eV (6% of ωB97M-V's).", "of_which_eV": {"spin–orbit": -0.01}}, "adiabatic_ionisation_energy": {"eV": {"ωB97M-V": 7.16, "PBE0-D3(BJ)": 7.35, "r²SCAN-D4": 7.55, "B2GP-PLYP-D3(BJ)": 7.25, "CCSD(T)": 7.36}, "agreement": "They agree on its sign, and span 0.39 eV (5% of ωB97M-V's).", "of_which_eV": {"zero-point": 0.0, "spin–orbit": -0.01}}, "the_ion's_relaxation_from_the_neutral's_structure_in_ωB97M-V_eV": -0.03, "the_orbital_that_is_emptied_in_ωB97M-V": {"percent_on": {"Mo 5s": 62, "Mo 4d": 26, "C 2p": 8}, "rms_radius_Å": 1.8, "without_that_electron_it_is_a": "quintet"}}, "attachment": {"vertical_electron_affinity": {"eV": {"ωB97M-V": 0.55, "PBE0-D3(BJ)": 0.33, "r²SCAN-D4": 0.33, "B2GP-PLYP-D3(BJ)": 0.43, "CCSD(T)": 0.6}, "agreement": "They agree on its sign, and span 0.27 eV (49% of ωB97M-V's).", "of_which_eV": {"spin–orbit": 0.0}}, "adiabatic_electron_affinity": {"eV": {"ωB97M-V": 0.58, "PBE0-D3(BJ)": 0.36, "r²SCAN-D4": 0.36, "B2GP-PLYP-D3(BJ)": 0.45, "CCSD(T)": 0.63}, "agreement": "They agree on its sign, and span 0.27 eV (47% of ωB97M-V's).", "of_which_eV": {"zero-point": 0.02, "spin–orbit": 0.0}}, "anion's_vertical_detachment_energy": {"eV": {"ωB97M-V": 0.56, "PBE0-D3(BJ)": 0.34, "r²SCAN-D4": 0.34, "B2GP-PLYP-D3(BJ)": 0.44, "CCSD(T)": 0.61}, "agreement": "They agree on its sign, and span 0.27 eV (48% of ωB97M-V's).", "of_which_eV": {"spin–orbit": 0.0}}, "the_ion's_relaxation_from_the_neutral's_structure_in_ωB97M-V_eV": 0.0, "the_extra_electron's_orbital_in_the_relaxed_anion_in_ωB97M-V": {"percent_on": {"Mo 5s": 82, "Mo 4d": 5, "beyond the free atoms' filled and partly filled shells": 12}, "rms_radius_Å": 3.0, "without_that_electron_it_is_a": "sextet"}}, "breaking": {"a_threshold_is": "The least energy that an electron has to bring, for two parts at rest in their lowest forms. An ion can appear later than that, since no barrier or rate of breaking is calculated, and attachment happens only at the molecule's resonances, which aren't calculated either. A negative threshold means that the step gives out energy. To break a bond into neutrals or an ion pair, an electron usually has to excite the molecule first, which can take several eV more than the energy given. Only the breaks that are listed were calculated, and another, such as one within a ligand or the loss of H2 or HX, may need less.", "breaks": [{"parts": [{"species": "Mo", "name": "molybdenum atom", "spins": {"Mo": "septet", "Mo⁺": "sextet", "Mo⁻": "sextet"}, "in_ωB97M-V_eV": {"adiabatic ionisation energy": 6.91, "adiabatic electron affinity": 0.62}}, {"species": "CH3", "name": "methyl radical", "spins": {"CH3": "doublet", "CH3⁺": "singlet", "CH3⁻": "singlet"}, "in_ωB97M-V_eV": {"adiabatic ionisation energy": 9.74, "adiabatic electron affinity": 0.05}}], "thresholds": [{"bond dissociation energy at 0 K": "MoMe → Mo + CH3", "eV": {"ωB97M-V": 2.07, "PBE0-D3(BJ)": 2.04, "r²SCAN-D4": 1.94, "B2GP-PLYP-D3(BJ)": 2.1, "CCSD(T)": 2.03}, "agreement": "They agree on its sign, and span 0.16 eV (8% of ωB97M-V's).", "of_which_eV": {"zero-point": -0.11, "spin–orbit": 0.0}}, {"dissociative ionisation": "e⁻ + MoMe → Mo⁺ + CH3 + 2 e⁻", "eV": {"ωB97M-V": 8.99, "PBE0-D3(BJ)": 9.24, "r²SCAN-D4": 9.42, "B2GP-PLYP-D3(BJ)": 9.07, "CCSD(T)": 9.12}, "agreement": "They agree on its sign, and span 0.43 eV (5% of ωB97M-V's).", "of_which_eV": {"zero-point": -0.11, "spin–orbit": 0.0}, "dissociation_energy_of_MoMe⁺_into_these_in_ωB97M-V_eV": 1.83}, {"dissociative ionisation": "e⁻ + MoMe → Mo + CH3⁺ + 2 e⁻", "eV": {"ωB97M-V": 11.81, "PBE0-D3(BJ)": 12.04, "r²SCAN-D4": 12.1, "B2GP-PLYP-D3(BJ)": 11.88, "CCSD(T)": 11.84}, "agreement": "They agree on its sign, and span 0.29 eV (2% of ωB97M-V's).", "of_which_eV": {"zero-point": -0.07, "spin–orbit": 0.0}, "dissociation_energy_of_MoMe⁺_into_these_in_ωB97M-V_eV": 4.65}, {"dissociative attachment": "e⁻ + MoMe → Mo⁻ + CH3", "eV": {"ωB97M-V": 1.46, "PBE0-D3(BJ)": 1.7, "r²SCAN-D4": 1.62, "B2GP-PLYP-D3(BJ)": 1.53, "CCSD(T)": 1.33}, "agreement": "They agree on its sign, and span 0.37 eV (25% of ωB97M-V's).", "of_which_eV": {"zero-point": -0.11, "spin–orbit": 0.0}, "dissociation_energy_of_MoMe⁻_into_these_in_ωB97M-V_eV": 2.04}, {"dissociative attachment": "e⁻ + MoMe → Mo + CH3⁻", "eV": {"ωB97M-V": 2.02, "PBE0-D3(BJ)": 2.12, "r²SCAN-D4": 2.07, "B2GP-PLYP-D3(BJ)": 2.15, "CCSD(T)": 1.98}, "agreement": "They agree on its sign, and span 0.17 eV (8% of ωB97M-V's).", "of_which_eV": {"zero-point": -0.14, "spin–orbit": 0.0}, "dissociation_energy_of_MoMe⁻_into_these_in_ωB97M-V_eV": 2.6}, {"ion pair": "e⁻ + MoMe → Mo⁺ + CH3⁻ + e⁻", "eV": {"ωB97M-V": 8.93, "PBE0-D3(BJ)": 9.31, "r²SCAN-D4": 9.55, "B2GP-PLYP-D3(BJ)": 9.12, "CCSD(T)": 9.06}, "agreement": "They agree on its sign, and span 0.62 eV (7% of ωB97M-V's).", "of_which_eV": {"zero-point": -0.14, "spin–orbit": 0.0}}]}], "notes": ["In ωB97M-V the lowest dissociative ionisation here is e⁻ + MoMe → Mo⁺ + CH3 + 2 e⁻, at 8.99 eV. It's the lowest in the other methods too.", "In ωB97M-V the lowest dissociative attachment here is e⁻ + MoMe → Mo⁻ + CH3, at 1.46 eV. It's the lowest in the other methods too."]}, "structures": [{"species": "MoMe", "spin": "sextet", "⟨S²⟩_in_ωB97M-V": 8.77, "spins_relaxed": ["doublet", "quartet", "sextet"], "starts_relaxed": {"by the learned potential": 42, "by DFT": 15}, "in_ωB97X-D3(BJ)": {"parts": [{"part": "Mo", "count": 1, "Hirshfeld_charge_e": 0.25, "Hirshfeld_spin": 4.9}, {"part": "Me", "count": 1, "distances_Å": {"Mo–C": 2.127}, "Hirshfeld_charge_e": -0.25, "Hirshfeld_spin": 0.1}], "zero_point_energy_eV": 0.925, "harmonic_wavenumbers_cm⁻¹": "514 560 561 1201 1444 1444 3011 3090 3090", "atoms_Å": "Mo 0.000 0.000 0.000; C 0.854 -0.557 1.867; H 0.947 -1.647 1.949; H 1.855 -0.124 1.988; H 0.234 -0.209 2.704"}}, {"species": "MoMe⁺", "spin": "quintet", "⟨S²⟩_in_ωB97M-V": 6.05, "spins_relaxed": ["singlet", "triplet", "quintet", "septet"], "starts_relaxed": {"by the learned potential": 34, "by DFT": 8}, "in_ωB97X-D3(BJ)": {"parts": [{"part": "Mo", "count": 1, "Hirshfeld_charge_e": 1.03, "Hirshfeld_spin": 3.95}, {"part": "Me", "count": 1, "distances_Å": {"Mo–C": 2.071}, "Hirshfeld_charge_e": -0.03, "Hirshfeld_spin": 0.05}], "zero_point_energy_eV": 0.924, "harmonic_wavenumbers_cm⁻¹": "523 524 561 1247 1414 1414 3015 3107 3107", "atoms_Å": "Mo 0.000 0.000 0.000; C 0.820 -0.540 1.824; H 0.909 -1.631 1.885; H 1.817 -0.094 1.932; H 0.180 -0.187 2.641"}}, {"species": "MoMe⁻", "spin": "quintet", "⟨S²⟩_in_ωB97M-V": 6.29, "spins_relaxed": ["singlet", "triplet", "quintet", "septet"], "electronic_energies_of_other_low_spins_over_this_one_eV": {"septet": {"ωB97M-V": 0.37, "PBE0-D3(BJ)": 0.14, "r²SCAN-D4": 0.16, "B2GP-PLYP-D3(BJ)": 0.32}}, "starts_relaxed": {"by the learned potential": 34, "by DFT": 9}, "in_ωB97X-D3(BJ)": {"parts": [{"part": "Mo", "count": 1, "Hirshfeld_charge_e": -0.59, "Hirshfeld_spin": 3.92}, {"part": "Me", "count": 1, "distances_Å": {"Mo–C": 2.155}, "Hirshfeld_charge_e": -0.41, "Hirshfeld_spin": 0.08}], "zero_point_energy_eV": 0.901, "harmonic_wavenumbers_cm⁻¹": "472 502 503 1151 1437 1437 2965 3037 3037", "atoms_Å": "Mo 0.000 0.000 0.000; C 0.854 -0.562 1.898; H 0.952 -1.656 1.983; H 1.856 -0.125 2.030; H 0.227 -0.217 2.735"}}], "notes_on_the_results": {"doubts": ["In the reference determinant of B2GP-PLYP-D3(BJ), MoMe⁻ is a mixture of spins (⟨S²⟩ is 6.60, against 6.00 for a pure quintet), which makes B2GP-PLYP-D3(BJ) less sure.", "In the reference determinant of B2GP-PLYP-D3(BJ), MoMe⁻ at the neutral's structure is a mixture of spins (⟨S²⟩ is 6.58, against 6.00 for a pure quintet), which makes B2GP-PLYP-D3(BJ) less sure."]}, "run_times": ["search over shapes, conformers and spins, with the learned potential OrbMol-v2 (5 atoms): 14 s on 4 vCPUs (AMD EPYC).", "ωB97X-D3(BJ) relaxations of a neutral species, with its vibrations, and its single points in four functionals and with spin–orbit coupling, and its ions at that structure, its Hartree–Fock orbitals and its dipole in small fields, in PySCF, 3 runs (1 to 5 atoms): 35 to 321 s each on 4 vCPUs (AMD EPYC).", "CCSD(T) in a quadruple-zeta basis, in PySCF, 3 runs (5 atoms): 94 to 220 s each on 8 vCPUs (AMD EPYC, Intel Xeon).", "search over the ions' shapes, conformers and spins, with the learned potential OrbMol-v2, 2 runs (4 to 5 atoms): 24 to 28 s each on 4 vCPUs (AMD EPYC).", "ωB97X-D3(BJ) relaxations of a cation, with its vibrations, and its single points in four functionals and with spin–orbit coupling, in PySCF, 3 runs (1 to 5 atoms): 17 to 110 s each on 4 vCPUs (AMD EPYC).", "ωB97X-D3(BJ) relaxations of an anion, with its vibrations, and its single points in four functionals and with spin–orbit coupling, in PySCF, 3 runs (1 to 5 atoms): 29 to 342 s each on 4 vCPUs (AMD EPYC).", "CCSD(T) in a quadruple-zeta basis, in PySCF, 6 runs (1 to 4 atoms): 9 to 31 s each on 4 vCPUs (AMD EPYC)."]}